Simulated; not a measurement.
{"formula": "LiTl2PuF6", "space_group": "Pmmn", "property": "magnetic ground state among collinear orders", "method": {"name": "r²SCAN+U (U = 1 eV on Pu)", "program": "dft", "known_error": "Our tests don't give its error for the magnetic order of a compound of Np or Pu, and it can choose the wrong order, or give one to a crystal that really has none."}, "notes": ["The moments are spins alone, and a site's is that within a sphere whose radius is about 0.4 of its atom's shortest bond.", "The values with spin–orbit coupling rest on a further run, with no atom moved and the spins started along c. All the others leave it out. A small change in an actinide's spin doesn't show that the coupling matters little.", "The moments on plutonium are the spins alone, without the orbital moment, which opposes the spin and is usually as large or larger. The real moments on plutonium, and their order, may be quite different, or they may vanish. With five 5f electrons plutonium's real moment is about 1 μB at most, and with six it is zero, so a larger spin here doesn't mean a larger real moment.", "With spin–orbit coupling a gap in r²SCAN+U is usually too narrow, so it needn't be nearer the real one than the gap without."], "caution": "Some of these results are doubtful; see the notes after them.", "values": {"magnetic_order": "ferromagnetic", "kind_of_order_is_decided_in_this_method": false, "net_moment_μB_per_formula_unit": 5.0, "magnetisation_T": 0.33, "site_moments_μB": {"Pu": 4.33}, "with_spin_orbit": {"sizes_of_spin_moments_μB": {"Pu": 4.17}, "net_spin_moment_μB_per_formula_unit": 4.86}, "without_it_on_the_same_k_points": {"sizes_of_spin_moments_μB": {"Pu": 4.33}, "net_spin_moment_μB_per_formula_unit": 5.0}, "list_of_orders": [{"order": "spins opposed in half of the Pu–Pu pairs at 5.67 Å, all at 6.49 Å and half at 6.75 Å", "energy_meV_per_magnetic_atom": -0.1}, {"order": "parallel spins", "energy_meV_per_magnetic_atom": 0}, {"order": "spins opposed in none of the Pu–Pu pairs at 5.67 Å, none at 6.49 Å and all at 6.75 Å", "energy_meV_per_magnetic_atom": 0.0}, {"order": "spins opposed in all of the Pu–Pu pairs at 5.67 Å, none at 6.49 Å and none at 6.75 Å", "energy_meV_per_magnetic_atom": 0.0}]}, "structure": {"origin_choice": 2, "cell": {"a": 6.495, "b": 7.761, "c": 7.029}, "sites": [["Li", "2a", 0.25, 0.25, 0.1734], ["Tl", "4e", 0.25, 0.5067, 0.6567], ["Pu", "2b", 0.25, 0.75, 0.1818], ["F", "4e", 0.25, 0.0319, 0.2884], ["F", "4f", 0.0141, 0.25, 0.0229], ["F", "4f", 0.5093, 0.25, 0.5728]], "relaxed_in": "r²SCAN+U (U = 1 eV on Pu)", "starting_structure": "a calculated one from the Alexandria database"}, "ground_state": {"method": "r²SCAN+U", "program": "dft", "energy_above_hull_meV_per_atom": 83}, "notes_on_the_results": {"notes": ["By their coarse meshes of k-points, the list's energies can be several meV off.", "The lowest orders that were compared lie within 1 meV per magnetic atom of each other, so in this method the crystal would order only below about 10 K, if at all, unless other pairs of spins couple more strongly.", "The magnetic order is undecided, since the lowest states are too close to rank with confidence. One of them has opposed spins and no net moment, and the values are for another.", "This is the lowest state found from eight collinear starts. The list's distances and energies, per Pu, are from rougher runs with fewer k-points, on the structure relaxed from parallel spins. The differences below zero are too small for those runs to tell, and the lowest had no final run. The gap depends on the order: in r²SCAN+U and on the same k-points, another state, with opposed spins and no net moment, has a gap that is 0.05 eV wider. The list leaves out further states, from 0.0 up.", "The electrons with a U may settle in several states, and this is the lowest that a search found in this cell."]}}